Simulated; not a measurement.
{"formula": "In2AlN3", "space_group": "Cmc2_1", "property": "self-trapping of a carrier as a small polaron", "of": {"carrier": "electron"}, "method": {"name": "r²SCAN supercell at one k-point, searched from several distortions in PBEsol, with the carrier's self-interaction avoided by taking its energy from an orbital of the distorted, neutral cell and its forces from a run with a twentieth of it", "program": "VASP 6.6.1, with our DFT code for the permittivities", "known_error": "In 34 cases in oxides and halides, of which only three were free holes, it agreed with measurement on whether a carrier traps itself."}, "notes": ["A starting distortion around a single atom was calculated for In, and for no other element.", "The remaining notes are on the crystal's structure and ground state.", "The gap in r²SCAN is typically 20 to 30% too narrow, by our tests."], "structure": {"cell": {"a": 10.206, "b": 5.874, "c": 5.442}, "sites": [["In", "8b", 0.1619, 0.1736, 0], ["Al", "4a", 0, 0.341, 0.4976], ["N", "4a", 0, 0.3681, 0.1487], ["N", "8b", 0.1512, 0.1817, 0.601]], "relaxed_in": "r²SCAN", "starting_structure": "a calculated one from the Alexandria database"}, "values": {"trapping_energy_eV": 0.0}, "ground_state": {"method": "r²SCAN", "program": "our DFT code", "energy_above_hull_meV_per_atom": 12, "magnetic_order": "none"}, "notes_on_the_results": {"notes": ["The supercell has 72 atoms, and its images lie 10.2 Å apart. In that cell, at one mean-value k-point, away from Γ, VASP relaxed two starting distortions with PBEsol, in which none bound the electron, and then the likeliest of them with r²SCAN. In r²SCAN, at that k-point, the undistorted cell's lowest empty orbital is 69% on N and 29% on In, counting only what lies within spheres about the atoms, which would miss much of it if it is s-like.", "No self-trapped electron was found. From the likeliest starting structure it spread too far to count as localised in both functionals, even when the forces that it exerts on the atoms were artificially increased. So the trapping energy is given as 0. A large polaron, wider than the cell, isn't ruled out."]}, "run_times": {"this_property": ["Our DFT code, r²SCAN single point (12 atoms, 72 k-points): 8 s on 4 vCPUs (Intel Xeon Platinum 8259CL).", "Our DFT code, r²SCAN DFPT Γ-point phonons, permittivity and Born charges with their ground state (12 atoms, 144 k-points, 576-point k-mesh for the density and further k-points of its own for the field's response): 8.1 min on 4 vCPUs (Intel Xeon 6975P-C)."]}}